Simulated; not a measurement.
{"formula": "La2S3", "space_group": "Pnma", "property": "sound speeds, the Debye temperature, and rough estimates of the thermal conductivity", "method": {"name": "Christoffel's equation for sound, starting from the crystal as relaxed in LDA", "program": "dft", "run_in": "LDA", "by_quantity": ["Debye temperature, longitudinal speed of sound, transverse speed of sound: LDA, from the elastic constants"], "in_general": "The elastic constants, from strained cells in the ground state's own method, give the speeds and the Debye temperature. Cahill's model gives the conductivity of a glass, and Slack's formula a rough one for the crystal, with no scattering calculated and the anharmonicity guessed from Poisson's ratio. In our test on 51 measured crystals, with r²SCAN's elastic constants, Slack's was typically off by a factor of 2.6, either way. The ground state's own program gives the stresses. Our own scripts fit the elastic constants to them, and apply the published formulas."}, "structure": {"cell": {"a": 7.426, "b": 4.092, "c": 15.51}, "sites": [["La", "4c", 0.1437, 0.25, 0.205], ["La", "4c", 0.2639, 0.25, 0.9561], ["S", "4c", 0.0078, 0.25, 0.3895], ["S", "4c", 0.1448, 0.25, 0.7799], ["S", "4c", 0.3707, 0.25, 0.5672]], "relaxed_in": "LDA", "starting_structure": "a measured one from the Crystallography Open Database"}, "values": {"longitudinal_sound_speed_of_a_polycrystal_in_km/s": 5.08, "shear_sound_speed_of_a_polycrystal_in_km/s": 2.76, "Debye_mean_of_the_sound_speeds_in_km/s": 3.07, "highest_sound_speed_in_any_direction_in_km/s": 5.35, "lowest_sound_speed_in_any_direction_in_km/s": 2.51, "acoustic_impedance_of_a_polycrystal_in_MRayl": 26.8, "Debye_temperature_from_the_elastic_constants_in_K": 319, "least_lattice_thermal_conductivity_at_300_K_by_Cahill's_model_in_W/(m_K)": 0.66, "lattice_thermal_conductivity_at_300_K_by_Slack's_formula_in_W/(m_K)": 3.3}, "notes_on_the_results": {"notes": ["Sound, from the elastic constants by the DFT code's LDA: in a polycrystal 5.08 km/s lengthwise and 2.76 in shear, from a bulk modulus of 82.8 GPa, a shear modulus of 40.0 GPa and a density of 5.27 g/cm³. Its acoustic impedance is 26.8 MRayl.", "The three waves' speeds in km/s are 4.69, 3.01 and 2.81 along a; 5.32, 3.01 and 2.79 along b; 4.94, 2.81 and 2.79 along c. Over all directions they range from 2.51 to 5.35.", "Debye temperature: 319 K, from a mean speed of 3.07 km/s, which is over the single crystal's directions and weights the slowest waves most.", "Cahill's model gives 0.66 W/(m K) at 300 K for the conductivity that its lattice would have as a glass, which is roughly the least that it could have.", "Slack's formula gives 3.3 W/(m K) at 300 K, for 20 atoms in the primitive cell and a Grüneisen parameter of 1.72, which is only guessed from Poisson's ratio, 0.29. No scattering of phonons was calculated."]}, "run_times": {"this_calculation": ["LDA relaxation in a fixed cell for the elastic constants, 7 runs (20 atoms, 112 k-points): from 17 s (3 steps) to 76 s (4 steps) on 16 vCPUs, summing to 3.7 min."]}}